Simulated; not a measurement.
{"formula": "AgPtF5", "space_group": "C2/c", "property": "dielectric response", "method": {"name": "r²SCAN perturbation theory, at 0 K", "program": "dft", "known_error": "In our tests against measurements, in r²SCAN, electronic permittivities under 5, in transition metals' compounds, were typically 10% off (4 crystals), and static ones under 20 were 4% off (85, mostly measured at room temperature)."}, "notes": ["In our tests on crystals that have gaps under 1.5 eV and no Pb or Bi, the electronic permittivity was up to 40% off.", "The indices and the reflectance, at normal incidence, hold well below the gap and above the vibrations, and the polarisability is by Clausius and Mossotti's relation. A single permittivity is a mean over directions, and the single index and the reflectance follow from the mean electronic permittivity. The principal indices are listed lowest first, and the birefringence is their spread.", "Tensors have x along a and y in the plane of a and b, and a Born tensor is that of the atom at its site's listed position, with a row for each direction of the field. An element's sites are numbered in the structure's order.", "The listed frequencies are harmonic, at Γ and transverse, with each degenerate set given once. Stability away from Γ wasn't calculated.", "The values leave out spin–orbit coupling.", "The remaining notes are on the crystal's structure and ground state.", "r²SCAN puts Cu's and Ag's filled d levels too high, so such a compound's gap is typically 1 to 2 eV too narrow, and can close."], "caution": "Some of these results are doubtful; see the notes after them.", "values": {"static_permittivity": 5.63, "electronic_permittivity": 3.92, "ionic_permittivity": 1.71, "refractive_index": 1.98, "principal_refractive_indices": [1.882, 1.907, 2.14], "birefringence": 0.258, "reflectance_below_the_gap": 0.108, "electronic_polarisability_Å3_per_formula_unit": 12.9, "static_permittivity_tensor": [[5.73, 0, -0.05], [0, 5.04, 0], [-0.05, 0, 6.12]], "electronic_permittivity_tensor": [[3.64, 0, 0.04], [0, 3.54, 0], [0.04, 0, 4.58]], "born_charges_e": [{"site": "Ag", "mean": 1.29, "tensor": [[1.53, 0, -0.19], [0, 1.09, 0], [-0.33, 0, 1.27]]}, {"site": "Pt", "mean": 3.03, "tensor": [[3.37, -0.09, 0.13], [0.44, 2.65, -0.14], [-0.33, -0.34, 3.06]]}, {"site": "F1", "mean": -0.82, "tensor": [[-1.13, 0, -1.05], [0, -0.19, 0], [-0.96, 0, -1.13]]}, {"site": "F2", "mean": -0.88, "tensor": [[-0.92, -0.59, 0.11], [-0.73, -1.3, 0.2], [0.01, -0.02, -0.44]]}, {"site": "F3", "mean": -0.87, "tensor": [[-0.97, 0.06, 0.45], [0.12, -0.47, -0.3], [0.8, -0.29, -1.16]]}], "infrared_active_frequencies_cm-1": [71, 82, 99, 101, 117, 166, 206, 221, 238, 240, 248, 252, 285, 289, 312, 482, 556, 557, 560, 561, 571], "permittivity_that_each_adds": [0.2, 0.31, 0.0, 0.13, 0.36, 0.02, 0.01, 0.0, 0.01, 0.04, 0.01, 0.05, 0.01, 0.04, 0.02, 0.0, 0.09, 0.05, 0.16, 0.12, 0.08], "other_optical_frequencies_cm-1": [50, 72, 83, 92, 100, 114, 124, 125, 165, 190, 232, 235, 368, 559, 559, 566, 570, 582], "highest_polar_longitudinal_frequency_cm-1": 601}, "structure": {"cell": {"a": 8.713, "b": 9.872, "c": 6.387, "beta": 126.97}, "sites": [["Ag", "4e", 0, 0.1294, 0.25], ["Pt", "4c", 0.25, 0.25, 0], ["F", "4e", 0, 0.66, 0.25], ["F", "8f", 0.1381, 0.0827, 0.0117], ["F", "8f", 0.2436, 0.3028, 0.2881]], "relaxed_in": "r²SCAN", "starting_structure": "a guess, made by putting other elements into another crystal's structure, and relaxing or resizing it with learned potentials"}, "ground_state": {"method": "r²SCAN", "program": "dft", "energy_above_hull_meV_per_atom": 0, "magnetic_order": "none"}, "notes_on_the_results": {"notes": ["The k-mesh may be coarse for the vibrations. It wasn't refined further, since a small error in their forces would change the static permittivity by under 4%.", "The least direct gap is only 0.53 eV in r²SCAN, whose gaps are usually too narrow, so the electronic permittivity and the figures that grow with it may be too large. In our tests r²SCAN's ε∞ was 7% above measurement in GaAs, but 29% in Cu₂O, whose band edge has d states.", "Of the 1.71 that the ions add to the mean permittivity, 0.36 comes from the vibration at 117 cm⁻¹ (kinetic energy 70% Ag and 20% Pt), 0.31 from that at 82 cm⁻¹ (71% Ag and 20% Pt) and 0.20 from that at 71 cm⁻¹ (53% Ag, 33% Pt and 13% F). The polar vibrations' mean frequency, weighted by what each adds and taken over inverse squares, is 115 cm⁻¹.", "The lowest optical vibration's kinetic energy is 80% F and 20% Ag, and the highest one's 100% F.", "The structure's symmetry forbids piezoelectricity."]}, "run_times": {"this_property": ["r²SCAN DFPT Γ-point phonons, permittivity and Born charges with their ground state (14 atoms, 168 k-points, further k-points of its own for the field's response): 4.0 min on 16 vCPUs (Intel Xeon)."]}}